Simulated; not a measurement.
{"formula": "Ti2TaPt", "space_group": "Ama2", "property": "relaxed structure and formation energy", "method": {"name": "r²SCAN", "program": "our DFT code", "known_error": "On alloys and other crystals with few anions or none in our tests, it missed measured formation enthalpies by 0.05 eV per atom and volumes by 1.5% on average. Its competing phases and elements may have used any of our builds. Put on one zero, their energies agreed within 0.13 meV per atom in nine of ten, but about one magnetic run in fifty ended in another state."}, "notes": ["A learned potential took the relaxation's first steps, and DFT finished it. No distortion of lower symmetry was looked for, except any that an order of spins or orbitals brings, so the crystal may be unstable against one.", "The values with spin–orbit coupling rest on a further run, with no atom moved and the spins started along c. All the others leave it out. In our tests on six compounds, our DFT code and VASP differed by 0.01 eV per atom on average in the coupling's effect on the formation energy.", "The hull is built from a list of measured and predicted phases of these elements, in the same method. Most of those were relaxed by a learned potential and then loosely by DFT, which in a few left the potential's cell as it was.", "In our tests the cohesive energies of 22 transition metals missed by 0.4 eV per atom on average, and a compound carries its elements' errors in proportion.", "The states at the Fermi level are averaged over about 0.1 eV.", "A label such as Ti1 counts that element's sites, in the structure's order.", "The formation energy is relative to ω-Ti (lower in r²SCAN than its usual form), bcc Ta and fcc Pt.", "Our list of phases has no other structure of this formula, so none was compared."], "caution": "Some of these results are doubtful; see the notes after them.", "values": {"formation_energy_eV_per_atom": -0.646, "energy_above_hull_meV_per_atom": 0, "cohesive_energy_eV_per_atom": 6.4, "band_gap_eV": 0.0, "states_at_fermi_level_per_eV_per_atom": 0.7, "unenhanced_sommerfeld_coefficient_mJ_per_K2_per_mol_of_atoms": 1.66, "density_g_per_cm3": 12.05, "volume_Å3_per_atom": 16.25, "magnetic_order": "antiferromagnetic", "kind_of_order_is_decided_in_this_method": false, "net_moment_μB_per_formula_unit": 0.0, "formation_energy_with_spin_orbit_eV_per_atom": -0.659, "band_gap_with_spin_orbit_eV": 0.0, "states_at_fermi_level_with_spin_orbit_per_eV_per_atom": 0.71, "dimensions_of_bonding": 3, "is_polar": true, "nearest_neighbours_Å": {"Ti–Ta": 2.53, "Ti–Ti": 2.53, "Ta–Pt": 2.82}, "neighbours": {"Ti1": "6 Ti (2 at 2.53, 2 at 3.07 and 2 at 3.13 Å), 4 Pt (2 at 2.83 and 2 at 2.84 Å) and 4 Ta (2 at 3.09 and 2 at 3.14 Å)", "Ti2": "4 Ta (1 at 2.53, 1 at 2.54 and 2 at 3.10 Å), 4 Pt (3 at 2.83 and 1 at 2.85 Å) and 6 Ti (2 at 3.07, 2 at 3.09 and 2 at 3.13 Å)", "Ta": "8 Ti (2 at 2.53 to 2.54 and 6 at 3.09 to 3.14 Å), 4 Pt (1 at 2.82, 2 at 2.83 and 1 at 2.84 Å) and 2 Ta at 3.11 Å", "Pt": "4 Ta (1 at 2.82, 2 at 2.83 and 1 at 2.84 Å) and 8 Ti (5 at 2.83, 2 at 2.84 and 1 at 2.85 Å) [icosahedron]"}, "lowest_mixture_of_other_formulas": [{"formula": "Ti3Ta3Pt2", "space_group": "R32", "share_of_atoms": 0.667, "formation_energy_eV_per_atom": -0.622, "structure_is_from": "OQMD"}, {"formula": "Ti3Pt", "space_group": "Pm-3n", "share_of_atoms": 0.333, "formation_energy_eV_per_atom": -0.694, "structure_is_from": "the Materials Project"}], "energy_above_that_mixture_meV_per_atom": 0}, "structure": {"cell": {"a": 5.056, "b": 7.178, "c": 7.163}, "sites": [["Ti", "4a", 0, 0, 0], ["Ti", "4b", 0.25, 0.1234, 0.3703], ["Ta", "4b", 0.25, 0.3742, 0.1197], ["Pt", "4b", 0.25, 0.2487, 0.7473]], "relaxed_in": "r²SCAN", "before_relaxation": {"source": "a calculated one from the Open Quantum Materials Database", "space_group": "Ama2", "cell": {"a": 5.04, "b": 7.2, "c": 7.184}, "sites": [["Ti", "4a", 0, 0, 0], ["Ti", "4b", 0.25, 0.1232, 0.3701], ["Ta", "4b", 0.25, 0.3738, 0.12], ["Pt", "4b", 0.25, 0.2499, 0.7474]]}}, "notes_on_the_results": {"notes": ["The relaxed crystal is itself among the listed phases, one from OQMD.", "The magnetic order is undecided, since the lowest states are too close to rank with confidence. Only some starts reach its moments, and DFT often gives such a metal moments that the real one lacks, so this one's may not be real."]}, "run_times": {"relaxation_and_ground_state": ["The learned potential PET-MAD, first guess at the structure, which DFT may not use (8 atoms): 11 s on 4 vCPUs (Intel Xeon).", "Our DFT code, r²SCAN single point, 16 runs (8 atoms): from 15 s (250 k-points, light settings) to 52 s (250 k-points, spin-polarised, light settings) on 4 vCPUs (AMD EPYC), summing to 10 min.", "Our DFT code, r²SCAN single point, 13 runs (spin-polarised): from 17 s (16 atoms, 128 k-points, light settings) to 83 s (16 atoms, 384 k-points) on 16 vCPUs (AMD EPYC), summing to 7.5 min.", "Our DFT code, r²SCAN relaxation, 4 runs: from 9 s (8 atoms, 288 k-points, 6 steps) to 2.6 min (16 atoms, 384 k-points, spin-polarised, 5 steps) on 16 vCPUs (AMD EPYC), summing to 3.8 min.", "Our DFT code, r²SCAN single point with band energies (16 atoms, 384 k-points, bands at 239 k-points, spin-polarised): 2.2 min on 16 vCPUs (AMD EPYC).", "Our DFT code, r²SCAN single point with density of states (16 atoms, 4×4×4 k-mesh, 8×8×8 k-mesh for the density of states, spin-polarised): 54 s on 16 vCPUs (AMD EPYC).", "Our DFT code, r²SCAN+SOC single point with density of states (16 atoms, 4×4×4 k-mesh, 8×8×8 k-mesh for the density of states): 6.6 min on 16 vCPUs (AMD EPYC).", "Together these used 6.3 vCPU-hours."]}}